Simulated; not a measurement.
{"formula": "Ca2Au2Sb", "space_group": "Immm", "property": "Mössbauer parameters", "of": {"nucleus": "197Au"}, "method": {"name": "r²SCAN+rVV10", "program": "dft", "known_error": "Those of linear gold(I) were 11 to 38% too small, and those of square-planar gold(III) up to 1.9 mm/s off, most of all where the measured one is near zero."}, "notes": ["Spin–orbit coupling is left out, which can move the gradients at and beside Au and Sb. In our tests it moved some heavy elements' by next to nothing, and Bi's in Bi₂Se₃ by over half.", "The line was fitted to shifts from −1.47 to +2.45 mm/s, so one outside that range may be further off."], "structure": {"cell": {"a": 4.387, "b": 6.654, "c": 8.323}, "sites": [["Ca", "4i", 0, 0, 0.2896], ["Au", "4g", 0, 0.2948, 0], ["Sb", "2b", 0, 0.5, 0.5]], "relaxed_in": "r²SCAN+rVV10", "starting_structure": "a calculated one from the Alexandria database"}, "values": {"sites": {"Au": {"isomer_shift_mm_per_s": null, "quadrupole_splitting_mm_per_s": 3.95, "Vzz_1e21_V_per_m2": 35.1, "asymmetry": 0.61, "Vzz_axis": "along c"}}}, "ground_state": {"method": "r²SCAN+rVV10", "program": "dft", "energy_above_hull_meV_per_atom": 87, "magnetic_order": "none"}, "notes_on_the_results": {"notes": ["The parameters are for atoms at rest. Velocities are for the γ ray of 77.3 keV. The splitting has the sign of eQVzz, for the ground level's tabulated quadrupole moment Q of +547 mb (Stone, IAEA, INDC(NDS)-0833, 2021).", "At Au the isomer shift comes out as +5.55 mm/s.", "By Löwdin's projections in the DFT code, Au's d orbitals hold 9.70 electrons, and dxy + dx²−y² − (dxz + dyz)/2 − dz² is −0.01, with z along the axis of Vzz. These counts move charge from anions to cations, so they compare only between sites with like neighbours, and to about 0.03 electron. A positive imbalance makes Vzz more positive, but uneven p orbitals, which aren't counted, often outweigh it.", "The isomer shift is against a source in Pt, from the density at the nucleus by a straight line that is fitted to the measured shifts of 12 sites. It misses those by nearly a fifth of their range, so the shift isn't given as a value."]}, "run_times": {"this_property": ["r²SCAN+rVV10 single point with electric field gradients (5 atoms, 3,200 k-points): 73 s on 4 vCPUs (Intel Xeon).", "r²SCAN+rVV10 single point with electric field gradients on a coarser k-mesh as a check (5 atoms, 1,536 k-points): 22 s on 4 vCPUs (Intel Xeon).", "r²SCAN+rVV10 single point (5 atoms, 768 k-points): 60 s on 4 vCPUs (Intel Xeon).", "Together these used 10 vCPU-minutes."]}}